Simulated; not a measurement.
{"material": "amorphous Hf₅₈La₃₅Y₇ oxide", "family": "amorphous high-κ oxides", "design": {"base": "Hf", "second": "La", "second_percent": 35, "third": "Y", "third_percent": 7, "fourth": null, "fourth_percent": 0, "nitrogen": 0}, "nominal_atomic_percent": {"Hf": 20.79, "La": 12.54, "O": 64.16, "Y": 2.51}, "method": "One cell of this glass, which learned potentials quenched from the melt and DFT then relaxed. One cell's values scatter about the glass's. Springs kept the hot anions from pairing. So fast a quench leaves more disorder than a real glass has, and the composition may really crystallise or unmix. VASP then calculated the cells in r²SCAN+rVV10 at one k-point, without spin. A cell counts as relaxed if no force is over 0.15 eV/Å. A learned potential proposes how the ions follow a strain or a field, and directions in which it slides are pinned. That can leave one cell's modulus a fifth too high. The moduli are Voigt's averages, an upper bound. Neighbours are counted within 1.32 times the cation's usual distance to its three nearest anions, and their means are over the cations. The mean bond length averages each kind of bond's median. The formation energy is from the elements' crystals and molecules, whose runs had their own cutoff and k-meshes, with no correction. The electrons' responses are plain r²SCAN's. The spectrum is of independent electrons on a finer mesh, with the empty bands raised by HSE06's shift. Tauc's line is fitted where α is 30,000 to 200,000 per cm, and no gap is given where it ends well below the cells' lowest transitions. The index is at 633 nm, from ε∞ in a finite field, with that spectrum's dispersion.", "check_against_measurements": {"summary": "Against measurements on dense films and bulk glasses of oxides and oxynitrides, this method's mean error, and its root-mean-square error in a change, were: density 1% low and 5% (45 cases); Young's modulus 18% low and 21% (29 cases); index 1% high and 3% (34 cases); dielectric constant κ 3% low and 37% (76 cases); Tauc gap 13% low and 23% (31 cases, and 1 with no value). Over amorphous materials of all sorts, they were 1% high and 2% for 50 bond lengths, and 1% high and 13% for 53 coordination numbers. No formation energy or thermal conductivity was compared.", "properties": {"density": {"bar": "met", "least_change_taken_as_resolved": "12%"}, "Young's modulus": {"bar": "missed, with an error in a change of 21% (23% among films), against a bar of 11% and 64% for predicting no change", "least_change_taken_as_resolved": "26%"}, "refractive index": {"bar": "missed, with an error in a change of 4.1% among films, against a bar of 3.5% and 19% for predicting no change", "least_change_taken_as_resolved": "7%"}, "dielectric constant κ": {"bar": "missed, with an error in a change of 37% (45% among films), against a bar of 15% and 90% for predicting no change", "least_change_taken_as_resolved": "57%"}, "Tauc gap": {"bar": "missed, with an error in a change of 23%, against a bar of 9% and 39% for predicting no change", "least_change_taken_as_resolved": "26%"}, "mean bond length": {"bar": "missed, with an error in a change of 2.7% among films, against a bar of 2% and 22% for predicting no change", "least_change_taken_as_resolved": "4%"}, "mean coordination number": {"bar": "missed, with an error in a change of 13% (15% among films), against a bar of 10% and 69% for predicting no change", "least_change_taken_as_resolved": "17%"}}}, "known_limit": "In the comparison with measurements, five of nine films with much La or Zr had a calculated κ of 1.6 to 1.8 times the measured one, though two of LaLuO₃ had a third too little. So a rise in κ that comes from adding either may not be real.", "atoms_in_the_cell": {"Hf": 21, "La": 13, "O": 66, "Y": 3}, "density_g_per_cm3": 7.575, "youngs_modulus_gpa": 96.121, "mean_coordination": 6.216, "mean_bond_length_angstrom": 2.249, "formation_energy_ev_per_atom": -3.776, "static_dielectric_constant": 18.193, "refractive_index": 2.017, "tauc_gap_ev": 5.582, "bulk_modulus_gpa": 87.07, "shear_modulus_gpa": 36.52, "electronic_dielectric_constant": 3.955, "hse06_gap_between_levels_at_gamma_ev": 5.28, "failures": [], "structure_from_the_learned_potential": {"cubic_cell_side_angstrom": 11.44, "positions_angstrom": {"Hf": [[1.064, 1.83, 9.886], [2.213, 9.403, 6.746], [4.063, 7.728, 10.729], [6.27, 1.536, 3.624], [10.646, 3.163, 1.441], [9.361, 5.967, 10.72], [1.316, 7.493, 9.006], [3.225, 10.97, 10.135], [1.117, 5.415, 0.161], [8.256, 10.194, 4.803], [0.569, 0.04, 1.424], [4.83, 0.081, 7.187], [7.096, 4.079, 1.603], [8.48, 7.735, 7.504], [5.083, 10.836, 1.491], [4.693, 3.052, 6.048], [9.037, 2.511, 10.039], [2.503, 6.179, 5.967], [5.468, 8.501, 5.895], [0.589, 5.27, 3.381], [1.489, 1.264, 6.8]], "La": [[9.89, 1.828, 4.497], [6.325, 5.378, 8.685], [3.525, 7.266, 2.948], [8.553, 0.166, 1.188], [10.842, 4.269, 7.244], [7.81, 5.138, 4.955], [10.01, 10.88, 7.992], [10.927, 7.991, 5.138], [11.009, 8.298, 1.459], [6.749, 9.839, 9.846], [7.12, 7.568, 1.542], [5.395, 2.15, 10.312], [3.383, 2.658, 2.188]], "O": [[6.698, 8.938, 4.441], [8.469, 6.421, 8.989], [0.274, 2.334, 5.749], [4.86, 3.083, 4.065], [4.791, 7.082, 0.992], [6.407, 1.023, 1.607], [10.539, 1.275, 2.264], [7.582, 3.099, 3.391], [4.716, 4.28, 9.686], [7.363, 3.237, 9.206], [9.05, 7.672, 0.373], [10.732, 6.776, 3.249], [1.884, 8.119, 5.105], [1.222, 2.921, 8.107], [9.556, 9.406, 3.592], [5.332, 3.506, 1.064], [4.492, 9.676, 11.202], [1.162, 9.885, 2.429], [8.714, 9.2, 8.899], [6.095, 1.116, 5.62], [1.199, 3.929, 1.787], [8.68, 2.968, 0.76], [8.838, 0.336, 6.125], [9.469, 6.428, 6.333], [9.266, 9.19, 6.303], [4.35, 7.005, 5.184], [1.832, 1.065, 2.687], [2.566, 5.358, 3.987], [3.989, 9.985, 5.716], [7.587, 5.435, 0.119], [7.974, 0.335, 3.602], [5.354, 2.003, 7.776], [10.01, 4.289, 9.639], [1.522, 6.594, 1.741], [6.409, 4.077, 6.474], [3.516, 4.535, 6.738], [3.025, 10.816, 7.992], [2.603, 6.262, 10.314], [6.99, 5.685, 2.833], [5.136, 11.362, 9.266], [6.721, 7.136, 6.828], [1.567, 3.723, 10.651], [8.998, 3.445, 5.979], [1.225, 10.925, 5.72], [3.048, 1.64, 9.596], [0.455, 8.776, 7.69], [1.298, 5.794, 7.887], [4.057, 9.5, 2.635], [2.408, 8.917, 10.01], [4.014, 0.659, 0.367], [10.482, 10.381, 0.71], [11.439, 6.855, 10.461], [10.607, 5.128, 0.756], [0.597, 0.439, 8.441], [2.999, 7.672, 7.533], [10.491, 3.881, 3.339], [5.637, 7.609, 9.63], [10.873, 1.943, 11.15], [0.542, 5.625, 5.41], [1.482, 0.133, 11.076], [8.008, 0.662, 10.331], [9.605, 1.84, 8.286], [6.187, 9.96, 7.224], [3.374, 1.424, 6.12], [6.853, 9.872, 0.943], [4.488, 0.571, 3.175]], "Y": [[2.762, 4.344, 8.889], [7.623, 2.16, 7.139], [2.714, 10.823, 3.844]]}}, "structure_relaxed_by_dft": {"cubic_cell_side_angstrom": 11.466, "positions_angstrom": {"Hf": [[1.076, 1.837, 9.905], [2.214, 9.436, 6.764], [4.01, 7.77, 10.782], [6.315, 1.563, 3.626], [10.731, 3.12, 1.418], [9.43, 5.959, 10.701], [1.312, 7.515, 9.011], [3.235, 10.999, 10.147], [1.106, 5.445, 0.154], [8.322, 10.214, 4.823], [0.646, 11.453, 1.445], [4.833, 0.081, 7.204], [7.184, 4.042, 1.553], [8.435, 7.755, 7.51], [5.127, 10.913, 1.48], [4.737, 3.064, 6.084], [9.084, 2.48, 10.054], [2.515, 6.171, 5.954], [5.462, 8.526, 5.921], [0.549, 5.27, 3.392], [1.51, 1.262, 6.838]], "La": [[9.928, 1.823, 4.491], [6.412, 5.363, 8.822], [3.233, 7.571, 3.004], [8.618, 0.14, 1.192], [10.855, 4.248, 7.241], [7.8, 5.136, 4.907], [10.007, 10.904, 8.051], [10.927, 7.962, 5.229], [10.884, 8.3, 1.586], [6.781, 9.904, 9.89], [6.907, 7.452, 1.217], [5.364, 2.16, 10.323], [3.416, 2.801, 2.264]], "O": [[6.781, 8.946, 4.548], [8.588, 6.398, 8.943], [0.279, 2.309, 5.765], [4.936, 3.153, 4.105], [4.486, 7.116, 1.082], [6.483, 1.028, 1.593], [10.625, 1.23, 2.263], [7.629, 3.116, 3.372], [4.702, 4.294, 9.692], [7.378, 3.174, 9.252], [9.027, 7.607, 0.372], [10.674, 6.737, 3.335], [1.834, 8.122, 5.162], [1.23, 2.925, 8.117], [9.688, 9.467, 3.643], [5.38, 3.499, 1.087], [4.469, 9.706, 11.262], [1.299, 9.869, 2.454], [8.705, 9.185, 8.929], [6.113, 1.15, 5.619], [1.216, 3.957, 1.766], [8.748, 2.901, 0.751], [8.86, 0.332, 6.146], [9.384, 6.444, 6.288], [9.278, 9.214, 6.352], [4.308, 7.083, 5.152], [1.876, 1.118, 2.651], [2.544, 5.417, 3.961], [3.993, 10.021, 5.74], [7.595, 5.327, 11.415], [7.995, 0.325, 3.61], [5.37, 1.991, 7.79], [10.042, 4.246, 9.636], [1.363, 6.634, 1.762], [6.44, 4.097, 6.528], [3.51, 4.533, 6.729], [3.011, 10.872, 8.0], [2.58, 6.294, 10.32], [7.155, 5.702, 2.693], [5.132, 11.381, 9.281], [6.617, 7.181, 6.985], [1.55, 3.741, 10.657], [9.01, 3.444, 5.957], [1.256, 10.965, 5.733], [3.053, 1.641, 9.574], [0.449, 8.812, 7.709], [1.3, 5.829, 7.879], [4.168, 9.654, 2.733], [2.413, 8.964, 9.99], [4.055, 0.685, 0.334], [10.566, 10.383, 0.733], [11.442, 6.839, 10.445], [10.622, 5.07, 0.706], [0.593, 0.435, 8.476], [3.013, 7.704, 7.562], [10.532, 3.836, 3.307], [5.798, 7.56, 10.025], [10.912, 1.918, 11.156], [0.537, 5.591, 5.431], [1.527, 0.16, 11.118], [8.136, 0.562, 10.299], [9.648, 1.859, 8.273], [6.179, 9.994, 7.26], [3.386, 1.429, 6.096], [6.88, 9.884, 0.935], [4.523, 0.703, 3.142]], "Y": [[2.747, 4.372, 8.89], [7.654, 2.164, 7.154], [2.787, 11.009, 3.901]]}}, "run_times": ["melt and quench on the learned potential PET-MAD-S 1.6 (with VASP's single points, to correct its pressure), 6 runs (98 to 103 atoms): 11,601 to 18,518 s each on 4 vCPUs (AMD EPYC, Intel Xeon).", "r²SCAN+rVV10 relaxation in VASP, 6 runs (98 to 103 atoms): 521 to 3,084 s each on 16 vCPUs (AMD EPYC, Intel Xeon).", "r²SCAN response to a field in VASP, 4 runs (98 to 103 atoms): 2,465 to 4,354 s each on 16 vCPUs (AMD EPYC, Intel Xeon).", "r²SCAN+rVV10 force constants in VASP, 4 runs (98 to 103 atoms): 868 to 1,456 s each on 16 vCPUs (AMD EPYC, Intel Xeon).", "r²SCAN+rVV10 elastic constants in VASP, 6 runs (98 to 103 atoms): 1,735 to 5,189 s each on 16 vCPUs (AMD EPYC, Intel Xeon).", "HSE06 levels in VASP, 4 runs (98 to 103 atoms): 354 to 685 s each on 16 vCPUs (AMD EPYC, Intel Xeon).", "r²SCAN optical spectrum in VASP, 4 runs (98 to 103 atoms): 773 to 1,609 s each on 16 vCPUs (AMD EPYC, Intel Xeon).", "r²SCAN response to a field in VASP (again, by damped steps, as the Born charges had missed their sum rule) (103 atoms): 2,799 s on 16 vCPUs (Intel Xeon)."]}